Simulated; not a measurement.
{"formula": "MgZrZn17", "space_group": "R3m", "property": "relaxed structure and formation energy", "method": {"name": "r²SCAN", "program": "dft", "known_error": "On alloys and other crystals with few anions or none in our tests, it missed measured formation enthalpies by 0.05 eV per atom and volumes by 1.5% on average. Its competing phases and elements may have used any of our builds. Put on one zero, their energies agreed within 0.13 meV per atom in nine of ten, but about one magnetic run in fifty ended in another state."}, "notes": ["The hull is built from a list of measured and predicted phases of these elements, in the same method. Most of those were relaxed by a learned potential and then loosely by DFT, which in a few left the potential's cell as it was.", "In our tests the cohesive energies of 22 transition metals missed by 0.4 eV per atom on average, and a compound carries its elements' errors in proportion.", "The states at the Fermi level are averaged over about 0.1 eV.", "A label such as Zn1 counts that element's sites, in the structure's order.", "The formation energy is relative to hcp Mg, ω-Zr (lower in r²SCAN than its usual form) and hcp Zn.", "Our list of phases has no other structure of this formula, so none was compared."], "values": {"formation_energy_eV_per_atom": -0.113, "energy_above_hull_meV_per_atom": 19, "cohesive_energy_eV_per_atom": 1.82, "band_gap_eV": 0.0, "states_at_fermi_level_per_eV_per_atom": 0.21, "unenhanced_sommerfeld_coefficient_mJ_per_K2_per_mol_of_atoms": 0.5, "density_g_per_cm3": 7.16, "volume_Å3_per_atom": 14.97, "magnetic_order": "none", "dimensions_of_bonding": 3, "is_polar": true, "nearest_neighbours_Å": {"Zn–Zn": 2.48, "Mg–Zn": 2.9, "Zr–Zn": 3.02}, "neighbours": {"Mg": "12 Zn (3 at 2.90, 3 at 3.01 and 6 at 3.05 Å)", "Zr": "19 Zn at 3.02 to 3.41 Å", "Zn1": "13 Zn at 2.63 to 2.97 Å and 1 Zr at 3.02 Å", "Zn2": "13 Zn at 2.63 to 2.98 Å", "Zn3": "9 Zn at 2.48 to 2.72 Å, 1 Mg at 2.90 Å and 2 Zr at 3.23 and 3.41 Å [icosahedron]", "Zn4": "10 Zn at 2.52 to 2.66 Å and 1 Zr at 3.28 Å", "Zn5": "9 Zn at 2.48 to 2.80 Å, 1 Mg at 3.01 Å and 1 Zr at 3.13 Å", "Zn6": "10 Zn at 2.54 to 2.98 Å, 1 Mg at 3.05 Å and 1 Zr at 3.05 Å"}, "shortest_distances_of_other_pairs_Å": {"Mg–Zr": 3.78}, "lowest_mixture_of_other_formulas": [{"formula": "ZrZn12", "space_group": "I4/mmm", "share_of_atoms": 0.684, "formation_energy_eV_per_atom": -0.151, "structure_is_from": "Alexandria"}, {"formula": "Mg2Zn11", "space_group": "Pm-3", "share_of_atoms": 0.293, "formation_energy_eV_per_atom": -0.084, "structure_is_from": "the Materials Project"}, {"formula": "MgZn2", "space_group": "P6_3/mmc", "share_of_atoms": 0.023, "formation_energy_eV_per_atom": -0.165, "structure_is_from": "the Materials Project"}], "energy_above_that_mixture_meV_per_atom": 19}, "structure": {"cell": {"a": 8.706, "c": 12.996}, "sites": [["Mg", "3a", 0, 0, 0.0074], ["Zr", "3a", 0, 0, 0.2984], ["Zn", "3a", 0, 0, 0.5309], ["Zn", "3a", 0, 0, 0.7329], ["Zn", "9b", 0.1659, 0.8341, 0.1203], ["Zn", "9b", 0.1661, 0.8339, 0.4616], ["Zn", "9b", 0.173, 0.827, 0.8116], ["Zn", "18c", 0.0041, 0.3092, 0.6311]], "relaxed_in": "r²SCAN", "before_relaxation": {"source": "a calculated one from the Alexandria database", "space_group": "R3m", "cell": {"a": 8.842, "c": 13.171}, "sites": [["Mg", "3a", 0, 0, 0], ["Zr", "3a", 0, 0, 0.2976], ["Zn", "3a", 0, 0, 0.5309], ["Zn", "3a", 0, 0, 0.7346], ["Zn", "9b", 0.1658, 0.8342, 0.118], ["Zn", "9b", 0.1666, 0.8334, 0.4615], ["Zn", "9b", 0.175, 0.825, 0.8121], ["Zn", "18c", 0.0035, 0.309, 0.6307]]}}, "notes_on_the_results": {"notes": ["DFT reaches this structure both by itself and after a learned potential has taken the relaxation's first steps. No distortion of lower symmetry was looked for, except any that an order of spins or orbitals brings, so the crystal may be unstable against one.", "No lower state came from starting with parallel or opposed spins."]}, "run_times": {"relaxation_and_ground_state": ["The learned potential PET-MAD, first guess at the structure, which DFT may not use (19 atoms): 12 s on 4 vCPUs (AMD EPYC).", "r²SCAN single point, 7 runs (19 atoms): from 20 s (112 k-points, light settings) to 46 s (112 k-points, spin-polarised, light settings) on 4 vCPUs, summing to 3.8 min.", "r²SCAN single point, 3 runs: from 16 s (38 atoms, 4×4×4 k-mesh, spin-polarised, light settings) to 48 s (38 atoms, 64 k-points, spin-polarised, light settings) on 16 vCPUs (AMD EPYC), summing to 81 s.", "r²SCAN relaxation, 3 runs (19 atoms): from 9 s (50 k-points, 5 steps) to 25 s (400 k-points, 4 steps) on 16 vCPUs (AMD EPYC), summing to 57 s.", "r²SCAN single point with band energies (19 atoms, 175 k-points, bands at 98 k-points): 25 s on 16 vCPUs (AMD EPYC).", "Together these used 59 vCPU-minutes."]}}